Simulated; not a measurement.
{"formula": "Ba2BiAlS5", "space_group": "Cmc2_1", "property": "refractive index and optical absorption", "method": {"name": "r²SCAN with spin–orbit coupling, by independent particles, with the shift that would give HSE06's gap without the coupling, and without excitons, local fields or phonons", "program": "dft", "known_error": "In our tests it missed 15 measured gaps of compounds of Tl, Pb or Bi by 0.4 eV on average, mostly too low, and eight refractive indices were 4% too high."}, "notes": ["Each transition is smeared by 0.1 eV, which limits how well an onset is placed.", "The remaining notes are on the crystal's structure and ground state.", "Without spin–orbit coupling, the gap in r²SCAN+rVV10 of a compound of Pb, Bi or Po can be far wider than the real one, as it is in PbTe and Bi₂Te₃.", "With spin–orbit coupling a gap in r²SCAN+rVV10 is usually too narrow, so it needn't be nearer the real one than the gap without."], "caution": "The crystal's structure or ground state is in some doubt; see the notes after the results.", "values": {"refractive_index_at_long_wavelengths": 2.5, "electronic_permittivity": 6.24, "refractive_index_at_589_nm": 2.74, "refractive_index_at_589_nm_by_polarisation": {"along a": 2.83, "along b": 2.7, "along c": 2.69}, "birefringence_at_long_wavelengths": 0.096, "birefringence_at_589_nm": 0.144, "abbe_number": null, "onset_of_direct_absorption_at_1_per_μm_eV": 2.49, "onset_above_band_gap_eV": 0.19, "onset_of_direct_absorption_at_10_per_μm_eV": 2.83, "direct_absorption_at_589_nm_per_μm": 0, "efficiency_of_an_ideal_solar_cell_0.5_μm_thick_by_direct_absorption_percent": 11.4}, "structure": {"cell": {"a": 4.065, "b": 17.929, "c": 13.096}, "sites": [["Ba", "4a", 0, 0.1133, 0], ["Ba", "4a", 0, 0.1317, 0.3543], ["Bi", "4a", 0, 0.2027, 0.651], ["Al", "4a", 0, 0.4491, 0.2654], ["S", "4a", 0, 0.0264, 0.6791], ["S", "4a", 0, 0.2903, 0.0091], ["S", "4a", 0, 0.3255, 0.3072], ["S", "4a", 0, 0.346, 0.6748], ["S", "4a", 0, 0.4928, 0.9143]], "relaxed_in": "r²SCAN+rVV10", "starting_structure": "a calculated one from the Alexandria database"}, "ground_state": {"method": "r²SCAN+rVV10", "program": "dft", "energy_above_hull_meV_per_atom": 33, "magnetic_order": "none"}, "notes_on_the_results": {"notes": ["Every transition is moved up by 0.39 eV, which without the coupling would make the least direct gap 2.97 eV, as in HSE06. The coupling narrows r²SCAN's least direct gap by 0.48 eV, to 2.09 eV, which the shift makes 2.49 eV. It narrows r²SCAN's band gap by 0.47 eV, and the same change turns the 2.77 eV in HSE06 into 2.30 eV.", "All polarisations reach 1 per μm together, at 2.49 eV.", "Up to 9 eV, the mean ε₂, smoothed by 0.1 eV, has peaks of 4.9 at 3.6 eV, 7.6 at 5.4 eV and 7.5 at 6.5 eV.", "The mean index rises by 0.3542 from 656 to 486 nm, for an Abbe number of 4.9, which doesn't count, since the crystal absorbs at or near those wavelengths.", "Sunlight (AM1.5G) offers 8.9 mA/cm² above the band gap of 2.30 eV, of which a film 500 nm thick on a mirror, with no reflection at its front, absorbs 6.2 by direct transitions. With only the radiative loss of a perfect absorber with that gap, a film's efficiency would be 11.4%.", "Without the coupling, by the same functional and shift, absorption would reach 1 per μm at 3.04 eV, which is 0.27 eV above its band gap of 2.77 eV; the spread between polarisations would be 0.29 eV; the index at 589 nm would be 2.62; the Abbe number would be 11.1; a film's efficiency would be 3.9%.", "The remaining notes are on the crystal's structure and ground state.", "The crystal lies 33 meV per atom above another structure of this formula, one built by analogy with a form of Ba₂BiGaS₅, in space group Pnma."]}, "run_times": {"this_property": ["r²SCAN single point (18 atoms, 20 k-points): 18 s on 4 vCPUs (AMD EPYC).", "r²SCAN single point (18 atoms, 120 k-points): 13 s on 16 vCPUs (AMD EPYC).", "r²SCAN single point with band energies (18 atoms, 20 k-points, bands at 48 k-points): 16 s on 16 vCPUs (AMD EPYC).", "r²SCAN single point with band energies, 2 runs (18 atoms, 20 k-points): 18 s (bands at 8 k-points) and 30 s (bands at 18 k-points) on 4 vCPUs (AMD EPYC).", "HSE06 single point with band energies (18 atoms, 20 k-points, bands at 6 k-points): 28 s on 16 vCPUs (AMD EPYC).", "r²SCAN+SOC single point with band energies (18 atoms, 20 k-points, with a search for the band edges over many further k-points): 47 s on 16 vCPUs (AMD EPYC).", "r²SCAN+SOC single point with independent-particle optics (18 atoms, 60 k-points, 1,620-point k-mesh for the optics, 348 bands): 29 min on 16 vCPUs (AMD EPYC).", "r²SCAN single point with independent-particle optics (18 atoms, 60 k-points, 1,620-point k-mesh for the optics, 174 bands): 2.6 min on 16 vCPUs (AMD EPYC).", "r²SCAN single point with independent-particle optics (18 atoms, 40 k-points, 20-point k-mesh for the optics, 174 bands, k·p interpolation between the k-points): 1.7 min on 4 vCPUs (AMD EPYC).", "Together these used 9.0 vCPU-hours."]}}